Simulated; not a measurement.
{"title": "On bare anatase TiO₂(101), one Ti atom takes 1 HCOO", "sort": "removal by an acid", "process": "A model of a step in thermal atomic layer etching. Materials and reagents are varied systematically, so this pair needn't be a known or workable etch.", "surface": "bare anatase TiO₂(101). The reacting atom is one of the top Ti atoms, chosen for its low coordination. It starts with 5 O as neighbours.", "notation": "Each energy is that of its equation's right side less the left, so it's negative where energy is released. What isn't in square brackets is a gas.", "series": [{"series": "On oxides, a metal atom takes 1 HCOO", "what_changes": "the surface", "here": "bare anatase TiO₂(101)"}, {"series": "On bare anatase TiO₂(101), one Ti atom takes 1 of an anionic ligand", "what_changes": "the ligand", "here": "HCOO"}, {"series": "On bare anatase TiO₂(101), one Ti atom takes one HCOO after another", "what_changes": "their number", "here": 1}], "method": {"slab": "The slab was cut from the bulk crystal, with 4 corrugated layers, of which the lowest is held. Its back is bare and relaxed. For this record DFT relaxed all but the 48 held atoms of the slab's 192 (Ti₆₄O₁₂₈), in a periodic cell of 12.73 by 12.73 Å at 107° (1.55 nm²) that is 32.5 Å high.", "dft": "Plane-wave PAW DFT in our DFT code, with a cutoff of 570 eV (around which the plane waves fade out), the Γ point alone, Gaussian smearing of 0.02 eV and a dipole correction. Each gas is one molecule in a box, at the same cutoff. Structures were converged on r²SCAN+rVV10's own forces, to 0.03 eV/Å unless a doubt says otherwise, by our optimiser, in which a learned potential only chooses the next point. Each energy is then a single point with a search for lower electronic states, magnetic ones included. The values in HSE06-D3(BJ), rev-vdW-DF2, RPBE and ωB97M-V are such single points on r²SCAN+rVV10's structures, and not those methods' own minima or saddles. RPBE has no dispersion term, so can put a state that dispersion binds, as it does a large adsorbed molecule, far too high.", "search": "Each changed surface was searched with the potential PET-MAD-S 1.6, learned from r²SCAN without spin, with D3(BJ) added, in 432 relaxations from random starts, short hot dynamics, ligands placed anew, hops of anions and hops of protons. Only forms in which every ligand is whole and bonded to the reacting atom, and no other metal atom has moved by over 1.6 Å, were counted. Those counts include a deeper search, from new starts and with more moves of anions, for the surface with 1 HCOO on its Ti atom and 1 H on its O atoms. Molecules' shapes and spins were searched with the learned potential OrbMol-v2. DFT relaxed the lowest one or few of each, and its own lowest is given. A lower form may exist."}, "known_errors": ["This sort missed our check against whether acetylacetone etches oxide powders continuously, a little or not at all, which tests only an order. Over 9 cases, the energy of an atom's whole removal from one flat face in r²SCAN+rVV10 put 7 of 20 like pairs (35%) in the measured order, where the mark was 75% and chance gives 50%. So these energies alone don't tell which oxides an acid etches. No other acid was tested. Split afterwards, 4 of 6 pairs of one valence were right, but only 3 of the other 14. The likely reason is that these energies lack the entropy of the gas that is used up, and so favour a metal that takes more ligands.", "A search with twice the effort and another seed led DFT to a form of one of the changed surfaces over 0.1 eV lower in 11 of 46 repeated cases (by up to 1.33 eV). Those repeats were made without any deeper search. On halides, slabs with 1.5 to 2.1 times the atoms changed 12 cases' energies by 0.076 eV on average (2.1% of their mean size), and by at most 0.22. VASP, on the same structures and where it found the same total moments, changed 26 cases' energies by 0.035 eV on average (1.3% of their mean size), and by at most 0.18. A finer k-mesh changed 24 cases' energies by 0.007 eV on average (0.2% of their mean size), and by at most 0.08.", "With two or more ligands on the atom, one search alone can miss a far lower form. ", "Molecules and crystals passed our check of the changes between like cases, against measured or tabulated enthalpies, which include the vibrations that these energies lack. r²SCAN+rVV10's mean errors, with their shares of the enthalpies' mean size, were 0.17 eV (5%) for 19 sublimations of halides, 0.10 eV (9%) for 13 gaseous dimers and adducts, 0.31 eV (33%) for 9 gas reactions that each exchange two to four F for Cl (half of it from InF₃ alone) and 0.33 eV (35%) for 4 reactions that form gaseous acetylacetonates. In the first two groups its values mostly lie above the enthalpies. On r²SCAN+rVV10's structures the four shares were 4, 8, 50 and 52% in HSE06-D3(BJ); 11, 10, 39 and 46% in rev-vdW-DF2; 43, 42, 41 and 53% in RPBE; 4, 5, 35 and 24% in ωB97M-V.", "Energies are electronic ones, extrapolated to no smearing, with no zero-point, thermal or entropy terms and no spin–orbit coupling. They hold for this slab and coverage, and the slab's size wasn't varied for this case.", "These are differences between minima. No barrier was calculated, nor any decomposition of the ligands, and each gas is the one written molecule, though some would condense or form larger ones."], "values": [{"quantity": "energy to take up the last ligand from its acid", "definition": "[the starting surface] + HCOOH → [the surface with 1 HCOO on its Ti atom and 1 H on its O atoms]", "eV": {"r²SCAN+rVV10": -1.42, "HSE06-D3(BJ)": -1.27, "rev-vdW-DF2": -1.12, "RPBE": -0.27, "ωB97M-V": -1.35}, "agreement": "The 4 methods with dispersion agree on the sign, and span 0.30 eV, or 21% of r²SCAN+rVV10's value. RPBE, without dispersion, has the same sign as r²SCAN+rVV10."}], "states": {"about": "All of these are r²SCAN+rVV10's, unless a key names another method. An atom's number is its place in the cell, and a bonded neighbour is any atom within about 1.3 times the sum of the covalent radii. A slab's gap and edges are those of the whole thin slab at its k-points, surface states and underside included, so they aren't the material's own. The dipole is the whole cell's, and is positive where its positive end is on top. Numbers differ from state to state. Positions are those of the reacting atom, its ligands and their bonded neighbours, or of the atoms around a vacancy, with the vacuum along +z.", "each": [{"state": "the starting surface", "formula": "Ti₆₄O₁₂₈", "bonded_neighbours_Å": {"Ti181": "O149 1.77, O189 1.82, O173 1.97, O175 1.97, O164 2.03"}, "bonds_that_tie_it_to_the_surface_Å": {"Ti181": [1.77, 1.82, 1.97, 1.97, 2.03]}, "bader_charges_e": {"Ti181": 2.29}, "gap_eV": {"r²SCAN+rVV10": 2.84, "HSE06-D3(BJ)": 3.98}, "band_edges_from_the_vacuum_eV": {"r²SCAN+rVV10": {"highest_filled": -7.83, "lowest_empty": -4.99}, "HSE06-D3(BJ)": {"highest_filled": -8.55, "lowest_empty": -4.58}}, "dipole_e_Å": 0.01, "positions_Å": "O149 4.03 8.75 16.42; O164 6.37 7.03 17.39; O173 4.08 6.37 18.14; O175 6.32 9.41 18.14; Ti181 4.79 8.19 17.92; O189 3.51 9.14 18.80"}, {"state": "the surface with 1 HCOO on its Ti atom and 1 H on its O atoms", "formula": "Ti₆₄CH₂O₁₃₀", "other_starts_relaxed_by_dft_lie_higher_by_eV": [0.03, 0.12], "bonded_neighbours_Å": {"Ti181": "O189 1.82, O149 1.90, O173 1.97, O175 1.97, O195 2.06, O164 2.12", "H197": "O186 0.97"}, "bonds_that_tie_it_to_the_surface_Å": {"Ti181": [1.82, 1.9, 1.97, 1.97, 2.12]}, "ligands'_bonds_to_metal_atoms_Å": ["HCOO: O193–Ti179 2.07, O195–Ti181 2.06"], "rise_from_its_starting_place_Å": 0.21, "bader_charges_e": {"Ti181": 2.35, "O193": -1.25, "O195": -1.24, "sum over the ligands": -0.67}, "gap_eV": {"r²SCAN+rVV10": 2.81, "HSE06-D3(BJ)": 3.97}, "band_edges_from_the_vacuum_eV": {"r²SCAN+rVV10": {"highest_filled": -7.59, "lowest_empty": -4.78}, "HSE06-D3(BJ)": {"highest_filled": -8.35, "lowest_empty": -4.38}}, "dipole_e_Å": 0.17, "positions_Å": "O149 4.02 8.86 16.50; O164 6.37 7.00 17.45; O173 3.94 6.47 17.60; O175 6.29 9.42 18.17; Ti179 2.53 5.18 18.12; Ti181 4.75 8.19 18.13; O186 6.36 4.50 18.82; O189 3.43 9.20 18.85; O193 3.56 5.34 19.91; C194 4.36 6.15 20.43; O195 4.84 7.20 19.93; H196 4.69 5.92 21.46; H197 5.73 3.89 19.24"}, {"state": "HCOOH", "formula": "CH₂O₂", "bonded_neighbours_Å": {"H1": "O2 0.97"}, "bader_charges_e": {"H1": 0.59, "O4": -1.21}}]}, "run_times": ["r²SCAN+rVV10 relaxation in our DFT code, with the learned potential PET-MAD choosing the steps, 5 runs (192 to 197 atoms): 100 to 228 s each on 16 vCPUs (AMD EPYC, Intel Xeon).", "r²SCAN+rVV10 single point in our DFT code, with a search for lower electronic states, 5 runs (192 to 197 atoms): 239 to 478 s each on 16 vCPUs (AMD EPYC).", "search for low forms with the learned potential PET-MAD and D3(BJ), 4 runs (195 to 197 atoms): 2,620 to 7,698 s each on 16 vCPUs (AMD EPYC, Intel Xeon).", "search for low forms with the learned potential PET-MAD and D3(BJ) (192 atoms): 4,160 s on 32 vCPUs (AMD EPYC).", "rev-vdW-DF2 single point in our DFT code, with a search for lower electronic states, 2 runs (192 to 197 atoms): 170 to 201 s each on 16 vCPUs (AMD EPYC).", "RPBE single point in our DFT code, with a search for lower electronic states, 2 runs (192 to 197 atoms): 76 to 111 s each on 16 vCPUs (AMD EPYC, Intel Xeon).", "HSE06-D3(BJ) single point in our DFT code, with a search for lower electronic states, 2 runs (192 to 197 atoms): 26 to 30 s each on one H200.", "ωB97M-V single point in our DFT code, with a search for lower electronic states, 2 runs (192 to 197 atoms): 55 to 102 s each on one H200.", "search for a molecule's low forms with the learned potential OrbMol-v2 (5 atoms): 11 s on 8 vCPUs (AMD EPYC).", "r²SCAN+rVV10 relaxation of a molecule in our DFT code, with the learned potential OrbMol-v2 choosing the steps (5 atoms): 16 s on 16 vCPUs (AMD EPYC).", "r²SCAN+rVV10 single point of a molecule in our DFT code, with a search for lower electronic states (5 atoms): 40 s on 8 vCPUs (AMD EPYC).", "rev-vdW-DF2 single point of a molecule in our DFT code, with a search for lower electronic states (5 atoms): 21 s on 8 vCPUs (AMD EPYC).", "RPBE single point of a molecule in our DFT code, with a search for lower electronic states (5 atoms): 13 s on 8 vCPUs (AMD EPYC).", "HSE06-D3(BJ) single point of a molecule in our DFT code, with a search for lower electronic states (5 atoms): 28 s on 8 vCPUs (AMD EPYC).", "ωB97M-V single point of a molecule in our DFT code, with a search for lower electronic states (5 atoms): 72 s on 8 vCPUs (AMD EPYC)."]}